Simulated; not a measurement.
{"formula": "K2AgVSe4", "space_group": "Fddd", "property": "electronic permittivity and Born charges", "method": {"name": "HSE06 perturbation theory, with the ions held, on the structure from r²SCAN+rVV10", "program": "dft", "known_error": "In our tests of HSE06 on 19 crystals without moments, the electronic permittivity was typically 2% from the measured one, and at worst 35% too low."}, "notes": ["The indices and the reflectance, at normal incidence, hold well below the gap and above the vibrations, and the polarisability is by Clausius and Mossotti's relation. A single permittivity is a mean over directions, and the single index and the reflectance follow from the mean electronic permittivity. The principal indices are listed lowest first, and the birefringence is their spread.", "Tensors have x along a and y in the plane of a and b, and a Born tensor is that of the atom at its site's listed position, with a row for each direction of the field.", "The structure's stability wasn't tested in HSE06.", "The remaining notes are on the crystal's structure and ground state.", "r²SCAN+rVV10 puts Cu's and Ag's filled d levels too high, so such a compound's gap is typically 0.6 to 1.1 eV too narrow, and can close."], "caution": "Some of these results are doubtful; see the notes after them.", "structure": {"origin_choice": 2, "cell": {"a": 5.949, "b": 13.206, "c": 22.789}, "sites": [["K", "16g", 0.125, 0.125, 0.4416], ["Ag", "8a", 0.125, 0.125, 0.125], ["V", "8b", 0.125, 0.125, 0.625], ["Se", "32h", 0.0833, 0.2708, 0.935]], "relaxed_in": "r²SCAN+rVV10", "starting_structure": "a measured one from the Crystallography Open Database"}, "values": {"electronic_permittivity": 5.16, "refractive_index": 2.27, "principal_refractive_indices": [2.144, 2.215, 2.446], "birefringence": 0.302, "reflectance_below_the_gap": 0.151, "electronic_polarisability_Å3_per_formula_unit": 31.0, "electronic_permittivity_tensor": [[5.98, 0, 0], [0, 4.9, 0], [0, 0, 4.6]], "born_charges_e": [{"site": "K", "mean": 1.24, "tensor": [[1.11, 0.04, 0], [0.1, 1.37, 0], [0, 0, 1.24]]}, {"site": "Ag", "mean": 0.36, "tensor": [[0.39, 0, 0], [0, 0.33, 0], [0, 0, 0.35]]}, {"site": "V", "mean": 2.28, "tensor": [[3.13, 0, 0], [0, 2.11, 0], [0, 0, 1.59]]}, {"site": "Se", "mean": -1.28, "tensor": [[-1.43, 1.1, -0.92], [0.51, -1.3, 0.85], [-0.34, 0.72, -1.11]]}]}, "ground_state": {"method": "r²SCAN+rVV10", "program": "dft", "energy_above_hull_meV_per_atom": 0, "magnetic_order": "none"}, "notes_on_the_results": {"notes": ["Where the gap without exact exchange is narrow or closed, as it is here, HSE06's electronic permittivity can be far off."]}, "run_times": {"this_property": ["HSE06 single point (16 atoms, 20 k-points): 24 s on 16 vCPUs (AMD EPYC).", "HSE06 DFPT permittivity and Born charges with their ground state (16 atoms, 20 k-points, further k-points of its own for the field's response): 2.8 min on 32 vCPUs (Intel Xeon).", "Together these used 97 vCPU-minutes."]}}